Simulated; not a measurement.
{"formula": "C15H15F2NO3", "space_group": "P-1", "property": "orbital make-up of the electronic states", "method": {"name": "r²SCAN+rVV10, with Löwdin's projections of the states", "program": "our DFT code", "known_error": "In our tests on 61 crystals, our DFT code and VASP agreed within 0.05 eV on a centre and 1 point on a share nine times in ten, but another choice of orbitals often changes a share by 10 to 60% of itself, and typically moves a centre by 0.1 eV, or by 0.3 for an early metal's d and 0.7 for a metal's p."}, "notes": ["Our DFT code projects the states on free atoms' orbitals, made orthogonal by Löwdin's method, and our own script averages over energy, so counts and shares are approximate.", "A shell's centre is the mean energy of the middle 80% of its filled states, over all its element's atoms, and its marks are the means around their 10% and 90% points. Its count includes its share of the bonds, so a formally empty shell has one too.", "Energies are from the valence-band top, and states are counted down to −12 eV. A shell may have gaps between its marks, so its centre is a mean and needn't be a level. Weight in a distant band can pull a mark far out, and the centre too.", "The shares of the highest filled and the lowest empty state are means over any states that are degenerate with them. Those within 0.3 eV can differ, since a flatter band nearby can outweigh that state.", "The rest of the states lies in shells that aren't named, such as most elements' outer s, or in no orbital, as between the atoms.", "The remaining notes are on the crystal's structure and ground state.", "In a crystal of molecules, the gap in r²SCAN+rVV10 was typically 35 to 45% narrower than by G₀W₀ in our tests."], "caution": "Some of these results are doubtful; see the notes after them.", "structure": {"cell": {"a": 8.218, "b": 8.925, "c": 9.886, "alpha": 69.04, "beta": 73.43, "gamma": 84.43}, "sites": [["C", "2i", 0.027, 0.1448, 0.2984], ["C", "2i", 0.031, 0.4111, 0.2676], ["C", "2i", 0.0489, 0.1248, 0.6493], ["C", "2i", 0.0779, -0.0099, 0.3064], ["C", "2i", 0.1438, 0.8122, 0.6679], ["C", "2i", 0.1563, 0.6361, 0.6918], ["C", "2i", 0.2172, 0.0805, 0.614], ["C", "2i", 0.2202, 0.8671, 1.0091], ["C", "2i", 0.2274, 0.5473, 0.8305], ["C", "2i", 0.2289, 0.3697, 0.8734], ["C", "2i", 0.2607, 0.5975, 0.5539], ["C", "2i", 0.2698, 0.9256, 0.6221], ["C", "2i", 0.3111, 0.2778, 0.2294], ["C", "2i", 0.3662, 0.2842, 0.8388], ["C", "2i", 0.3747, 0.1081, 0.8767], ["H", "2i", 0.0175, 0.2472, 0.6446], ["H", "2i", 0.0876, 0.8351, 0.0629], ["H", "2i", 0.112, 0.303, 0.9357], ["H", "2i", 0.1512, 0.5806, 0.9261], ["H", "2i", 0.2109, 0.9585, 0.2783], ["H", "2i", 0.2149, 0.6636, 0.4557], ["H", "2i", 0.2537, 0.4696, 0.574], ["H", "2i", 0.2945, 0.8165, 0.0901], ["H", "2i", 0.2694, 0.8273, 0.9131], ["H", "2i", 0.3502, 0.1726, 0.3113], ["H", "2i", 0.3485, 0.3873, 0.2379], ["H", "2i", 0.3718, 0.2726, 0.1175], ["H", "2i", 0.356, 0.593, 0.8019], ["H", "2i", 0.3934, 0.6306, 0.5281], ["H", "2i", 0.4035, 0.8967, 0.5933], ["O", "2i", 0.0857, 0.5433, 0.2436], ["O", "2i", 0.225, 0.0397, 0.9592], ["O", "2i", 0.4978, 0.9627, 0.1638], ["N", "2i", 0.1285, 0.2792, 0.26], ["F", "2i", 0.3388, 0.1946, 0.569], ["F", "2i", 0.4823, 0.6438, 0.239]], "relaxed_in": "r²SCAN+rVV10", "starting_structure": "a measured one from the Crystallography Open Database"}, "values": {"filled_shells": {"C 2p": {"electrons_per_atom": 2.7, "centre_eV": -5.41, "lower_mark_eV": -9.5, "upper_mark_eV": -1.7}, "H 1s": {"electrons_per_atom": 0.7, "centre_eV": -5.63, "lower_mark_eV": -9.8, "upper_mark_eV": -3.3}, "O 2p": {"electrons_per_atom": 4.4, "centre_eV": -4.05, "lower_mark_eV": -7.7, "upper_mark_eV": -1.3}, "N 2p": {"electrons_per_atom": 3.2, "centre_eV": -5.61, "lower_mark_eV": -10.3, "upper_mark_eV": -0.4}, "F 2p": {"electrons_per_atom": 5.2, "centre_eV": -6.26, "lower_mark_eV": -9.4, "upper_mark_eV": -3.6}}, "shares_within_0.3_eV_of_the_valence_band_top_percent": {"C 2p": 58, "N 2p": 21, "O 2p": 12, "F 2p": 5, "H 1s": 3, "the rest": 1}, "shares_within_0.3_eV_of_the_conduction_band_bottom_percent": {"C 2p": 71, "O 2p": 20, "H 1s": 2, "F 2p": 2, "the rest": 5}, "shares_of_the_highest_filled_state_percent": {"C 2p": 56, "N 2p": 23, "O 2p": 13, "F 2p": 4, "H 1s": 3, "the rest": 1}, "shares_of_the_lowest_empty_state_percent": {"C 2p": 70, "O 2p": 21, "H 1s": 2, "F 2p": 2, "the rest": 5}}, "ground_state": {"method": "r²SCAN+rVV10", "program": "our DFT code", "energy_above_hull_meV_per_atom": 243, "magnetic_order": "none"}, "notes_on_the_results": {"notes": ["What a shell has below the lowest energy that is counted, as in the 2s bands of N, O and F, is left out, so its count can be short. That limit may run through a band here, so the marks and centres of N 2p may depend on it.", "The remaining notes are on the crystal's structure and ground state.", "Its volume ends 9% smaller than in the measured structure from which it began. The calculation leaves out thermal and zero-point expansion."]}, "run_times": {"this_property": ["Our DFT code, r²SCAN+rVV10 single point with density of states (72 atoms, 36 k-points, 7×7×7 k-mesh for the density of states): 3.1 min on 16 vCPUs (AMD EPYC)."]}}